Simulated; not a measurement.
{"formula": "Zr3N4", "space_group": "I-43d", "property": "piezoelectric response", "method": {"name": "r²SCAN, from the Berry phases and stresses of strained cells, the Born charges and the vibrations at Γ, at 0 K", "program": "dft", "known_error": "In our tests of r²SCAN on three crystals like wurtzite, d₃₃ was 2 to 20% from the measured one, and a soft crystal's coefficients, or those whose electrons' and atoms' parts largely cancel, can be much further off."}, "notes": ["The coefficients are the independent ones of one domain, in Voigt's notation, with x along a and y in the plane of a and b. e is for a held strain, and d for a free crystal.", "The remaining notes are on the crystal's structure and ground state.", "The measured crystal that matches it was made under high pressure, and may be only metastable at normal pressure.", "A real form can lie above another if it is made at high pressure or temperature. DFT can also misrank two forms, as r²SCAN puts rutile above anatase, and hcp Co above bcc."], "caution": "The crystal's structure or ground state is in some doubt; see the notes after the results.", "values": {"largest_longitudinal_e_C_per_m2": 0.99, "largest_longitudinal_d_pC_per_N": 5.0, "largest_shear_d_pC_per_N": 8.6, "size_of_hydrostatic_d_pC_per_N": 0.0, "largest_longitudinal_g_mV_m_per_N": 12.5, "largest_thickness_coupling_k2_percent": 0.8, "largest_shear_thickness_coupling_k2_percent": 1.8, "largest_clamped_film_e31f_C_per_m2": 1.02, "largest_harvesting_figure_GPa": 2.6, "e_C_per_m2": {"e14": -0.85}, "d_pC_per_N": {"d14": -8.6}, "elastic_constants_GPa": {"C11": 361, "C12": 109, "C44": 99.5}}, "structure": {"cell": {"a": 6.777}, "sites": [["Zr", "12a", 0.375, 0, 0.25], ["N", "16c", 0.0645, 0.0645, 0.0645]], "relaxed_in": "r²SCAN", "starting_structure": "a measured one from the Crystallography Open Database"}, "ground_state": {"method": "r²SCAN", "program": "dft", "energy_above_hull_meV_per_atom": 61, "magnetic_order": "none"}, "notes_on_the_results": {"notes": ["The longitudinal e is largest in size along [111], at −0.99 C/m². Of that, −0.24 comes from the electrons with the atoms held, and −0.75 from the atoms' shifts, to which the vibration at 394 cm⁻¹ (92% N, by kinetic energy) gives −1.11.", "A plate's most nearly longitudinal thickness vibration has a coupling k² of up to 0.8%, with the plate's normal along [111]. Along it, the static permittivity with the cell held is 44.1, and the stiffness against stretching is 326 GPa. A shear thickness vibration's k² is up to 1.8%, with the normal along [110].", "In a film that its substrate holds in the plane, the transverse coefficient e₃₁,f, which is the charge on its faces for a stretch in the plane, is up to 1.02 C/m² in size, with the film's normal along (x, y, z) = (0.41, 0.41, 0.82). The harvesting figure e₃₁,f²/ε is up to 2.6 GPa, with the normal along (x, y, z) = (0.41, 0.41, 0.82), where the film's relative permittivity is 44.5.", "In size, the largest longitudinal d is 5.0 pC/N, along [111]. The largest voltage coefficient g of a plate with electrodes on its faces, which is d over the free crystal's permittivity, both along its normal, is 12.5 mV m/N, along [111]. The largest shear coefficient of any cut is 8.6 pC/N in size, with the field along [001], and the shear in the plane normal to the field. The crystal isn't polar, so an equal pressure on all sides gives no polarisation.", "The remaining notes are on the crystal's structure and ground state.", "The crystal lies 61 meV per atom above another structure of this formula, one from the Materials Project in space group Pnma.", "At its size, the gap in r²SCAN is typically 20 to 40% too narrow, by our tests, and can be under half the real one."]}, "run_times": {"this_property": ["r²SCAN DFPT Γ-point phonons, permittivity and Born charges with their ground state (14 atoms, 6×6×6 k-mesh, 6×6×6 k-mesh for the field's response in a reduced basis): 3.6 min on 16 vCPUs (AMD EPYC).", "r²SCAN single point with Berry-phase polarisation, 3 runs (14 atoms, 6×6×6 k-mesh): 18 to 52 s each on 4 vCPUs, summing to 1.7 min.", "Together these used 64 vCPU-minutes."]}}